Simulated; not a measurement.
{"formula": "BaYPd2", "space_group": "P4/mmm", "property": "relaxed structure and formation energy", "method": {"name": "r²SCAN", "program": "dft", "known_error": "On alloys and other crystals with few anions or none in our tests, it missed measured formation enthalpies by 0.05 eV per atom and volumes by 1.5% on average. Its competing phases and elements may have used any of our builds. Put on one zero, their energies agreed within 0.13 meV per atom in nine of ten, but about one magnetic run in fifty ended in another state."}, "notes": ["A learned potential took the relaxation's first steps, and DFT finished it. No distortion of lower symmetry was looked for, except any that an order of spins or orbitals brings, so the crystal may be unstable against one.", "The hull is built from a list of measured and predicted phases of these elements, in the same method. Most of those were relaxed by a learned potential and then loosely by DFT, which in a few left the potential's cell as it was.", "In our tests the cohesive energies of 22 transition metals missed by 0.4 eV per atom on average, and a compound carries its elements' errors in proportion.", "The states at the Fermi level are averaged over about 0.1 eV.", "Our list of phases has no other structure of this formula, so none was compared."], "values": {"formation_energy_eV_per_atom": -0.717, "energy_above_hull_meV_per_atom": 38, "cohesive_energy_eV_per_atom": 4.31, "band_gap_eV": 0.0, "states_at_fermi_level_per_eV_per_atom": 0.45, "unenhanced_sommerfeld_coefficient_mJ_per_K2_per_mol_of_atoms": 1.07, "density_g_per_cm3": 7.31, "volume_Å3_per_atom": 24.95, "magnetic_order": "none", "dimensions_of_bonding": 3, "is_polar": false, "nearest_neighbours_Å": {"Y–Pd": 2.97, "Ba–Pd": 3.44}, "neighbours": {"Ba": "8 Pd at 3.44 Å, 4 Ba at 3.63 Å and 2 Y at 3.79 Å", "Y": "8 Pd at 2.97 Å, 4 Y at 3.63 Å and 2 Ba at 3.79 Å", "Pd": "4 Y at 2.97 Å, 5 Pd (1 at 2.98 and 4 at 3.63 Å) and 4 Ba at 3.44 Å"}, "lowest_mixture_of_other_formulas": [{"formula": "Y3Pd4", "space_group": "R-3", "share_of_atoms": 0.583, "formation_energy_eV_per_atom": -0.933, "structure_is_from": "the Materials Project"}, {"formula": "Ba2Pd", "space_group": "R3m", "share_of_atoms": 0.25, "formation_energy_eV_per_atom": -0.452, "structure_is_from": "OQMD"}, {"formula": "BaPd", "space_group": "P6_3/mmc", "share_of_atoms": 0.167, "formation_energy_eV_per_atom": -0.589, "structure_is_from": "the Materials Project"}], "energy_above_that_mixture_meV_per_atom": 38}, "structure": {"cell": {"a": 3.63, "c": 7.573}, "sites": [["Ba", "1a", 0, 0, 0], ["Y", "1b", 0, 0, 0.5], ["Pd", "2h", 0.5, 0.5, 0.303]], "relaxed_in": "r²SCAN", "before_relaxation": {"source": "a calculated one from the Alexandria database", "space_group": "P4/mmm", "cell": {"a": 3.66, "c": 7.621}, "sites": [["Ba", "1a", 0, 0, 0], ["Y", "1b", 0, 0, 0.5], ["Pd", "2h", 0.5, 0.5, 0.3024]]}}, "notes_on_the_results": {"notes": ["The formation energy is relative to bcc Ba, hcp Y (ferromagnetic in r²SCAN, unlike the real metal; the moments lower that metal by about 40 meV per Y atom) and fcc Pd (ferromagnetic in r²SCAN, unlike the real metal; the moments lower that metal by about 10 meV per Pd atom).", "No lower state came from starting with parallel or opposed spins."]}, "run_times": {"relaxation_and_ground_state": ["The learned potential PET-MAD, first guess at the structure, which DFT may not use (4 atoms): 13 s on 4 vCPUs (AMD EPYC).", "r²SCAN single point, 12 runs: from 7 s (4 atoms, 294 k-points, light settings) to 21 s (8 atoms, 192 k-points, spin-polarised, light settings) on 4 vCPUs (Intel Xeon), summing to 2.4 min.", "r²SCAN relaxation (4 atoms, 384 k-points, 4 steps): 12 s on 4 vCPUs (Intel Xeon).", "r²SCAN relaxation (4 atoms, 1,944 k-points, 5 steps): 9 s on 16 vCPUs (AMD EPYC).", "r²SCAN single point with band energies (4 atoms, 432 k-points, bands at 205 k-points): 20 s on 4 vCPUs (Intel Xeon).", "Together these used 15 vCPU-minutes."]}}